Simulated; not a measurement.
{"formula": "Sc3Mn2RuGe3", "space_group": "Amm2", "property": "plasma frequency and Fermi velocity", "method": {"name": "r²SCAN", "program": "The DFT code and BoltzTraP2 26.3.1", "known_error": "In our tests on 28 metals, its plasma frequencies missed the measured ones by 13% in the median and were mostly too high, most of all in the magnets Fe and FeSn, at 1.7 and 2.6 times the measured."}, "notes": ["BoltzTraP2 interpolated the bands from 315 irreducible k-points. The sums over the Fermi surface are at 300 K, without spin–orbit coupling. The plasma frequency is Drude's, unscreened. All electrons are taken to have one mean free path λ, which isn't calculated. Correlations that make electrons heavier are left out.", "These are the figures of the magnetic order that is given, and can change much with that order.", "The remaining notes are on the crystal's structure and ground state.", "r²SCAN can give a metal moments that are too large, or that the real one lacks, and can choose the wrong order."], "structure": {"cell": {"a": 3.968, "b": 11.635, "c": 6.633}, "sites": [["Sc", "2a", 0, 0, 0], ["Sc", "4d", 0, 0.2039, 0.355], ["Mn", "4e", 0.5, 0.1199, 0.6823], ["Ru", "2b", 0.5, 0, 0.3286], ["Ge", "2a", 0, 0, 0.5652], ["Ge", "4e", 0.5, 0.1659, 0.065]], "relaxed_in": "r²SCAN", "starting_structure": "a calculated one from the Open Quantum Materials Database"}, "values": {"plasma_frequency_eV": 2.25, "rms_fermi_velocity_1e5_m_per_s": 2.47, "resistivity_times_mean_free_path_1e-16_ohm_m2": 25.4, "lowest_plasma_frequency_eV": 0.89, "highest_plasma_frequency_eV": 3.46, "resistivity_times_mean_free_path_along_best_axis_1e-16_ohm_m2": 11.2, "resistivity_times_mean_free_path_along_worst_axis_1e-16_ohm_m2": 124}, "ground_state": {"method": "r²SCAN", "program": "dft", "energy_above_hull_meV_per_atom": 0, "magnetic_order": "antiferromagnetic"}, "notes_on_the_results": {"notes": ["The plasma frequency is 3.46 eV along a, 1.56 along c and 0.89 along b, with a root mean square of 2.25. On their own k-mesh, these sums have 0.54 states per eV and atom at the Fermi level.", "The resistivity times λ is 11.2 × 10⁻¹⁶ Ω m² along a, 47.6 along c and 124 along b, with a harmonic mean of 25.4."]}, "run_times": {"this_property": ["r²SCAN single point with band energies, 5 runs (18 atoms, 270 k-points, spin-polarised): from 78 s (bands at 54 k-points) to 3.9 min (bands at 315 k-points) on 16 vCPUs (AMD EPYC), summing to 12 min.", "BoltzTraP2, band interpolation and Boltzmann transport, 3 runs (18 atoms, 16 bands): from 4 s (315 irreducible k-points) to 6 s (54 irreducible k-points) on 4 vCPUs (AMD EPYC), summing to 15 s.", "Together these used 3.3 vCPU-hours."]}}